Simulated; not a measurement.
{"formula": "Y2NiP", "space_group": "P2_1/m", "property": "electric field gradients and quadrupole couplings", "method": {"name": "r²SCAN", "program": "our DFT code", "known_error": "In our tests on 74 crystals, none a known magnet or with a U, 83 quadrupole couplings lay typically 10% from the measured ones, but small ones can be far off, and in four salts with nearly degenerate d orbitals Fe's Mössbauer splittings were mostly 1.6 to 3 times too large."}, "notes": ["The gradients are for atoms at rest. Vzz is the tensor's principal value of largest size. A coupling is the size of eQVzz/h, for the isotope's tabulated quadrupole moment Q (Stone, IAEA, INDC(NDS)-0833, 2021). A site's number counts its element's sites in the structure's order.", "The gradient at Ni is less sure than the known error says. In our repeats of gradients over 0.3 × 10²¹ V/m² that passed our other checks, our DFT code's and VASP's sizes differed by over a quarter at 17 of 48 sites of Ni and 12 of 44 of Ir, against 4% of all others.", "The gradients are those of the magnetic state, whose order, uneven filling of the orbitals or slight distortion can give a site a gradient or an asymmetry that the structure's symmetry forbids. Where it makes a site's atoms differ, the largest is given. An NQR line leaves out the hyperfine field of that order, which would split it."], "caution": "Some of these results are doubtful; see the notes after them.", "values": {"sites": {"Y1": {"Vzz_1e21_V_per_m2": -1.04, "asymmetry": 0.17}, "Y2": {"Vzz_1e21_V_per_m2": -0.89, "asymmetry": 0.11}, "Ni": {"Vzz_1e21_V_per_m2": 4.29, "asymmetry": 0.03, "Vzz_axis": "along c", "isotope": "61Ni", "quadrupole_coupling_size_MHz": 16.8, "highest_NQR_line_MHz": 8.4}, "P": {"Vzz_1e21_V_per_m2": 0.83, "asymmetry": 0.6}}}, "structure": {"cell": {"a": 5.596, "b": 3.904, "c": 7.998, "beta": 111.17}, "sites": [["Y", "2e", 0.2225, 0.25, 0.4147], ["Y", "2e", 0.2263, 0.25, 0.9458], ["Ni", "2e", 0.6136, 0.25, 0.7767], ["P", "2e", 0.6554, 0.25, 0.2917]], "relaxed_in": "r²SCAN", "starting_structure": "a calculated one from the Alexandria database"}, "ground_state": {"method": "r²SCAN", "program": "our DFT code", "energy_above_hull_meV_per_atom": 95, "magnetic_order": "antiferromagnetic"}, "notes_on_the_results": {"notes": ["By Löwdin's projections, Ni's d orbitals hold 8.86 electrons, and dxy + dx²−y² − (dxz + dyz)/2 − dz² is +0.01, with z along the axis of Vzz. These counts move charge from anions to cations, so they compare only between sites with like neighbours, and to about 0.03 electron. A positive imbalance makes Vzz more positive, but uneven p orbitals, which aren't counted, often outweigh it.", "At Y1, Y2 and P, a coarser mesh of k-points may change the gradient by up to a quarter, or by 0.04 × 10²¹ V/m² where it is small.", "The remaining notes are on the crystal's structure and ground state.", "Each spin is spread over several atoms or lies between them. The spin density's absolute value adds up to 0.76 μB per formula unit, and the moments within atomic spheres, without their signs, to 0.23. The state that counts as parallel spins has a net moment of 0.54 μB per formula unit, though part of that state's own spin density is opposed, so that its absolute value adds up to 0.72. DFT often gives a metal weak moments that the real one lacks, so this one's may not be real."]}, "run_times": {"this_property": ["Our DFT code, r²SCAN single point with electric field gradients (16 atoms, 560 k-points, spin-polarised): 1.8 min on 16 vCPUs (Intel Xeon).", "Our DFT code, r²SCAN single point with electric field gradients (16 atoms, 280 k-points, spin-polarised): 3.6 min on 4 vCPUs (Intel Xeon).", "Our DFT code, r²SCAN single point (16 atoms, 280 k-points, spin-polarised): 5.2 min on 4 vCPUs (Intel Xeon).", "Together these used 64 vCPU-minutes."]}}